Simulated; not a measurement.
{"formula": "Sc11Nb3O24", "space_group": "P1", "property": "point defect", "of": {"defect": "Zr on Sc's site", "site": ["Sc", "1a", 0.5118, 0.5088, 0.4986]}, "method": {"name": "HSE06 supercell at one k-point, with the atoms held where r²SCAN left them after a search in PBEsol, and corrected for its size", "program": "VASP 6.6.1, with our DFT code for the band gap and the permittivities, and pydefect 0.10.1 for the correction"}, "notes": ["Only the nearest neighbours are listed, so longer bonds may be left out.", "In such a compound of Nb, HSE06's gap may be too wide as well as too narrow, and the levels' depths err with it.", "The remaining notes are on the crystal's structure and ground state.", "In a wide-gap oxide of Ti, V, Nb, Ta, Mo or W, the gap in r²SCAN is typically 0 to 15% below the measured edge of absorption, by our tests."], "caution": "Some of these results are doubtful; see the notes after them.", "structure": {"cell": {"a": 6.071, "b": 6.115, "c": 23.563, "alpha": 92.93, "beta": 92.93, "gamma": 99.26}, "sites": [["Sc", "1a", 0, 0, 0], ["Sc", "1a", 0.0055, 0.8263, 0.1546], ["Sc", "1a", 0.0232, 0.6618, 0.3032], ["Sc", "1a", 0.0427, 0.3941, 0.5692], ["Sc", "1a", 0.0479, 0.1536, 0.8674], ["Sc", "1a", 0.2276, 0.7498, 0.687], ["Sc", "1a", 0.234, 0.5146, 0.9823], ["Sc", "1a", 0.2733, 0.8998, 0.5533], ["Sc", "1a", 0.2733, 0.4138, 0.1175], ["Sc", "1a", 0.3013, 0.6387, 0.8267], ["Sc", "1a", 0.477, 0.0064, 0.9364], ["Sc", "1a", 0.4869, 0.7766, 0.2312], ["Sc", "1a", 0.5118, 0.5088, 0.4986], ["Sc", "1a", 0.5145, 0.1569, 0.8043], ["Sc", "1a", 0.5517, 0.6571, 0.3664], ["Sc", "1a", 0.7315, 0.2608, 0.1857], ["Sc", "1a", 0.7381, 0.0229, 0.4815], ["Sc", "1a", 0.7719, 0.4114, 0.0548], ["Sc", "1a", 0.8048, 0.1451, 0.326], ["Sc", "1a", 0.8108, 0.91, 0.6149], ["Sc", "1a", 0.9805, 0.5099, 0.4354], ["Sc", "1a", 0.9827, 0.2716, 0.7312], ["Nb", "1a", 0.2561, 0.2452, 0.2491], ["Nb", "1a", 0.2724, 0.0849, 0.404], ["Nb", "1a", 0.5113, 0.3189, 0.6517], ["Nb", "1a", 0.5437, 0.8928, 0.0755], ["Nb", "1a", 0.7535, 0.7491, 0.7492], ["Nb", "1a", 0.7675, 0.5817, 0.9041], ["O", "1a", 0.0245, 0.6197, 0.7584], ["O", "1a", 0.0499, 0.5076, 0.8791], ["O", "1a", 0.0536, 0.7042, 0.608], ["O", "1a", 0.0845, 0.3039, 0.0453], ["O", "1a", 0.1282, 0.1694, 0.172], ["O", "1a", 0.1532, 0.1177, 0.3217], ["O", "1a", 0.1628, 0.7614, 0.3865], ["O", "1a", 0.1593, 0.8335, 0.2342], ["O", "1a", 0.1938, 0.6028, 0.5061], ["O", "1a", 0.2252, 0.2024, 0.946], ["O", "1a", 0.2327, 0.407, 0.6796], ["O", "1a", 0.2357, 0.3003, 0.7982], ["O", "1a", 0.2945, 0.865, 0.0103], ["O", "1a", 0.2966, 0.9541, 0.8564], ["O", "1a", 0.3054, 0.7625, 0.1238], ["O", "1a", 0.3386, 0.536, 0.2941], ["O", "1a", 0.3734, 0.4078, 0.4135], ["O", "1a", 0.388, 0.0683, 0.4811], ["O", "1a", 0.4028, 0.0089, 0.6422], ["O", "1a", 0.4027, 0.3687, 0.5769], ["O", "1a", 0.4438, 0.8414, 0.7572], ["O", "1a", 0.4663, 0.6496, 0.9218], ["O", "1a", 0.4731, 0.4564, 0.1962], ["O", "1a", 0.4883, 0.555, 0.0481], ["O", "1a", 0.5304, 0.1952, 0.1043], ["O", "1a", 0.5327, 0.1291, 0.2585], ["O", "1a", 0.5559, 0.0115, 0.3788], ["O", "1a", 0.5919, 0.8156, 0.5481], ["O", "1a", 0.6299, 0.6677, 0.6707], ["O", "1a", 0.6456, 0.3273, 0.7331], ["O", "1a", 0.6525, 0.6142, 0.822], ["O", "1a", 0.6539, 0.2591, 0.8876], ["O", "1a", 0.6823, 0.0989, 0.0081], ["O", "1a", 0.6976, 0.9175, 0.1693], ["O", "1a", 0.7291, 0.71, 0.446], ["O", "1a", 0.7413, 0.8057, 0.296], ["O", "1a", 0.791, 0.3635, 0.505], ["O", "1a", 0.8019, 0.4606, 0.3561], ["O", "1a", 0.8102, 0.2613, 0.632], ["O", "1a", 0.8316, 0.0376, 0.7946], ["O", "1a", 0.852, 0.8461, 0.0719], ["O", "1a", 0.8632, 0.9067, 0.9145], ["O", "1a", 0.8897, 0.568, 0.9808], ["O", "1a", 0.9134, 0.488, 0.1365], ["O", "1a", 0.9455, 0.3479, 0.2563], ["O", "1a", 0.9725, 0.1528, 0.421], ["O", "1a", 0.9734, 0.9499, 0.6994], ["O", "1a", 0.998, 0.0534, 0.5482]], "relaxed_in": "r²SCAN", "starting_structure": "a calculated one from the Materials Project"}, "values": {"host_band_gap_eV": 4.52, "stable_charges": null, "transition_levels": [{"charges": "+1/0", "above_valence_band_eV": null, "below_conduction_band_eV": null}]}, "ground_state": {"method": "r²SCAN", "program": "our DFT code", "energy_above_hull_meV_per_atom": 12, "magnetic_order": "none"}, "notes_on_the_results": {"notes": ["Charges from +1 to −1 were calculated, in a supercell of 228 atoms whose images lie 9.3 Å apart. There, at one mean-value k-point, away from Γ, VASP relaxed twelve defect structures with PBEsol, and then, with r²SCAN, the best at each charge that the defect held. A relaxation stops, often at its first step in the second functional, once it is predicted to gain under 4 meV more in the first or 8 meV in the second, and that gain is counted. One that runs out of steps may have up to 50 meV left. The size correction (after Kumagai and Oba) uses a static permittivity of 24 to 32 by axis. Of three sites it is on the one that is lowest at a charge of +1, by 0.13 and 0.29 eV in PBEsol. Its other charges were started only there, and on another site its levels may differ. Of the 22 sites that Sc has, only three were calculated.", "VASP then ran HSE06 on two of the defect's structures and on the perfect cell, with the atoms held. Those are the states that were stable in r²SCAN or might become so, with any other spin that lay lowest in PBEsol but that neither of the two could hold, and the hybrid hasn't tested any other charge. The valence-band top is the perfect cell's highest level, moved by r²SCAN's step from its k-point to the true top, and the gap of 4.5 eV is HSE06's by our DFT code.", "The study in r²SCAN has these doubts. An electron traps itself beside it by 0.75 eV, and in the perfect crystal by 0.71 eV, so the defect hardly binds it, and the energy and levels at a charge of 0 aren't counted. The hybrid ran only on its structures, so a level beside a charge of 0 isn't settled here either.", "As the Fermi level rises through the gap, the defect's charge seems to go from +1 to 0. (+1/0) isn't settled, and came out 3.74 eV above the valence-band top and 0.78 eV below the conduction-band bottom. No negative state was found to be stable in the gap (but no starting structure put a second electron into the first one's distortion).", "Counting from the valence-band top, the study from r²SCAN's energies, in the same gap, has (+1/0) at 3.77 eV. That study's energy at a charge of 0 isn't plain r²SCAN's, whose self-interaction tends to spread a carrier. The trapped electron's energy is taken from its orbital, as calculated in the same structure without that carrier. Not all of that study's levels are settled.", "At a charge of +1, it has 7 O at 2.03 to 2.43 Å, where Sc had 6 O at 2.04 to 2.16 Å. At a charge of 0, with one unpaired electron and 89% of the atoms' spin on one Nb, it has 7 O at 2.04 to 2.46 Å, where Sc had 6 O at 2.04 to 2.16 Å.", "With self-interaction taken out, the study in r²SCAN traps an electron 0.75 eV from the conduction-band bottom, at a charge of 0. Methods can differ by half an eV or more on such a carrier, even on one structure.", "Where Zr has a partly filled d or f shell, its levels are less sure, since its structures and spins come from semilocal functionals, and a hybrid too can misplace such a shell. At a charge of −1 the extra electrons spread widely from each of the search's usual starting structures that settled in PBEsol, whose conduction band lies too low. A DX centre isn't ruled out.", "Another form of this crystal is 4 meV per atom lower, so this one may be unstable to a distortion that this supercell can't hold."], "on_the_method": {"known_error": "Twenty donors' levels were 0.13 eV from measured ones on average, but the eight deeper than 0.1 eV were 0.3 off and the worst 1.2."}}, "run_times": {"this_property": ["Our DFT code, r²SCAN single point (76 atoms, 16 k-points): 23 s on 16 vCPUs (AMD EPYC).", "Our DFT code, HSE06 single point with band energies (76 atoms, 9 k-points, bands at 4 k-points): 12 min on 32 vCPUs (AMD EPYC).", "Our DFT code, r²SCAN single point with band energies (76 atoms, 30 k-points, bands at 4 k-points): 50 s on 16 vCPUs (AMD EPYC).", "Our DFT code, r²SCAN DFPT Γ-point phonons, permittivity and Born charges with their ground state (76 atoms, 16 k-points, further k-points of its own for the field's response): 90 min on 16 vCPUs (AMD EPYC).", "pydefect, finite-size charge corrections, 19 runs: 3 to 6 s each on 4 vCPUs, summing to 74 s.", "Its runs, timed or not, include those on the perfect crystal, and the semilocal search for the defect's structures."]}}